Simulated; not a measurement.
{"formula": "Ra2YbTaO6", "space_group": "Fm-3m", "property": "Bader charges", "method": {"name": "r²SCAN, with Bader's analysis of the density", "program": "our DFT code", "known_error": "In our tests on over 100 crystals, our DFT code's and VASP's mean charges of an element differed by 0.01 e in the median, and by about 0.3 e at most, in perchlorates, where our DFT code's match a calculation with all the electrons."}, "notes": ["A Bader charge is not an oxidation state: in a salt it's usually smaller, and in an alloy it also counts how the atoms share the space.", "Our own script averages the atoms' charges, and gives any maximum of the density on a bond between two like atoms of a non-metal or metalloid to those atoms.", "The values leave out spin–orbit coupling.", "The remaining notes are on the crystal's structure and ground state.", "Nearly all the compounds of Ra from which the hull is built are copies of like elements' compounds, so a missing competing phase is likelier than usual.", "r²SCAN binds trivalent Yb too weakly, by about 0.6 eV for each Yb atom beyond its usual error, and divalent YbCl₂ by 0.4, in our tests against measurement. It also puts Yb's filled 4f levels too high, which narrows the gap of a compound of divalent Yb or closes it.", "Beside the open 4f shell of trivalent Ce, Eu or Yb, the gap in r²SCAN usually opens at the 4f levels, and was 4 to 8 times too narrow in our tests on five oxides.", "With spin–orbit coupling a gap in r²SCAN is usually too narrow, so it needn't be nearer the real one than the gap without.", "r²SCAN can choose the wrong magnetic order, or give one to a crystal that really has none."], "caution": "The crystal's structure or ground state is in some doubt; see the notes after the results.", "structure": {"cell": {"a": 8.484}, "sites": [["Ra", "8c", 0.25, 0.25, 0.25], ["Yb", "4a", 0, 0, 0], ["Ta", "4b", 0.5, 0.5, 0.5], ["O", "24e", 0.2635, 0, 0]], "relaxed_in": "r²SCAN", "starting_structure": "a guess, made by putting other elements into another crystal's structure, with its cell estimated from like compounds, by learned potentials and a fit to DFT's volumes"}, "values": {"mean_charges_e": {"Ra": 1.61, "Yb": 2.14, "Ta": 2.98, "O": -1.39}, "mean_basin_volumes_Å3": {"Ra": 25.0, "Yb": 11.9, "Ta": 9.0, "O": 13.6}}, "ground_state": {"method": "r²SCAN", "program": "our DFT code", "energy_above_hull_meV_per_atom": 0, "magnetic_order": "ferromagnetic", "kind_of_order_is_decided_in_this_method": false}, "notes_on_the_results": {"notes": ["The remaining notes are on the crystal's structure and ground state.", "The magnetic order is undecided, since the lowest states are too close to rank with confidence."]}, "run_times": {"this_property": ["Our DFT code, r²SCAN single point with Bader charges (10 atoms, 7×7×7 k-mesh, spin-polarised): 2.2 min on 4 vCPUs (Intel Xeon)."]}}